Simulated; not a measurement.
{"title": "the first reaction of H₂O₂ near the Si–H end group's bond of (*Si)₂(*SiH)SiH, on Si(100)-(2×1), with one H on each dimer atom", "sort": "an etchant's first reaction at a bond", "process": "chemical etching, by neutral molecules or atoms in a vacuum, with no ions, light or solvent", "equation": "the surface + H₂O₂(g) → H₂O (near the surface, with no covalent bond to it) + O (on the site's own Si49 and its neighbour Si52), with the surface's Si49–Si52 parted", "notation": "A star marks an atom that is bound to the rest of the solid, a dot a dangling bond, and (g) one molecule or atom in the gas.", "surface": "Si(100)-(2×1), with one H on each dimer atom.", "molecules": ["H₂O₂, hydrogen peroxide"], "method": {"slab": "The slab was cut from the bulk crystal, with 7 atomic layers and an H-capped back. The lowest 2 layers and their H are held. For this record DFT relaxed all but the 32 held atoms of the slab's 80 (Si₅₆H₂₄), in a periodic cell of 10.87 by 10.87 Å at 90° (1.18 nm²) that is 25 Å high.", "dft": "Plane-wave PAW DFT, with a cutoff of 540 eV (around which the plane waves fade out), a 2×2 mesh of k-points shifted from Γ by 0.5 and 0.5 of a step, Gaussian smearing of 0.01 eV and a dipole correction. Each gas is one molecule in a box, at the same cutoff. Structures were converged on r²SCAN+rVV10's own forces, to 0.03 eV/Å unless a doubt says otherwise, by our optimiser, in which a learned potential only chooses the next point. Each energy is then a single point with a search for lower electronic states, magnetic ones included. The values in HSE06-D3(BJ), rev-vdW-DF2, RPBE and ωB97M-V are such single points on r²SCAN+rVV10's structures, and not those methods' own minima or saddles. RPBE has no dispersion term, so can put a state that dispersion binds, as it does a large adsorbed molecule, far too high.", "search": "Paths were searched with the potential PET-MAD (PET-MAD-S 1.6, learned from r²SCAN without spin), with D3(BJ) added. From 3 choices of reacting atoms it relaxed 108 poses with the bonds half made, tried to climb from 20 of them to saddles, and drove the bonds from 10 other starts, and found 28 paths, repeats included. The choices were of these sorts: end on; side on. 6 of the lowest paths were then tried in DFT. The record gives one that runs downhill from the gas if there is one, and otherwise the lowest, preferring those without side reactions. Each saddle has a negative curvature in DFT, and was followed down on both sides. A lower path, or another reaction altogether, may exist. Any barrier between the gas and the path's start wasn't searched for in DFT. Beside those counts, a second search from 40 new starts, with another learned potential, offered DFT no further path. Paths that begin after some other reaction were refused.", "clusters": "A value “on a cluster” is the slab's in ωB97M-V, plus the named method's less ωB97M-V's on H16O2Si9, which is cut from each structure around the reacting atoms, with H on its 12 cut bonds. A gas is its own cluster. Those runs are the DFT code's, all-electron and scalar-relativistic, with the functionals in x2c-TZVPPall with added diffuse functions, and with no counterpoise correction. CCSD(T) is on restricted Hartree–Fock orbitals, with a frozen core and frozen natural orbitals, in x2c-TZVPPall, and MP2 adds the step to x2c-QZVPPall with diffuse functions, without extrapolating. Whatever the cluster leaves out, such as most of a molecule's binding by dispersion, stays the hybrid's. As a test of the cut, the change from r²SCAN+rVV10 to ωB97M-V in the reaction energy differs by 0.01 eV between cluster and slab, or 0% of that value.", "zero_point_terms": "They are harmonic, from the vibrations of 10 atoms at and around the reacting bonds, with all the others held.", "warnings": "The optimiser's points go through the program's interface for dynamics, which can warn of a trajectory's energy whenever the search jumps to an unrelated structure. A real change of electronic state at a given structure shows against its single point, and is then listed as a doubt."}, "known_errors": ["Where 17 saddles from the same search were set against experiments, mostly for small molecules on silicon and metals, r²SCAN+rVV10's energy from the gas was off by 0.38 eV on average (70% of their mean size), and too low in 16. Against seven measured activation energies of eliminations from silanes, halodisilanes and germanes in the gas, r²SCAN+rVV10 with zero-point terms was off by 0.18 eV on average (8%), and missed our mark on the changes between like reactions (0.28 eV off, or about 100% of their mean size). On those molecules ωB97M-V (7%) and CCSD(T) (5%) met our marks. The highest step of one atom's removal didn't predict the measured activation energies of eight whole etches of Si and SiO₂, and missed our mark. Three of those, all by halogens or their atoms, had a stage for which no path to a stable product was found, and the other five were off by 0.8 eV on average (about 80%).", "In a random 44 steps with a whole barrier, a harder search from another seed moved that by a mean 0.04 eV (3%), and lowered no highest saddle by over 0.05 eV, but in two it found only a barrier 0.3 or 0.5 eV (5 or 48%) higher. Of eight with a partial or stray path, it lowered one by 1.05 eV (75% of those barriers' mean). Of 11 with no barrier, it gave a saddle in one. ", "Energies are electronic ones, extrapolated to no smearing, with no zero-point, thermal or entropy terms and no spin–orbit coupling. They hold for this slab and coverage, and the slab's size wasn't varied for this case.", "Only this bond was searched, so the etchant may react more easily at another. "], "doubts": ["This is the flat monohydride, whereas a wafer that was last cleaned in HF is rougher and richer in H.", "Some of these results are doubtful; see the notes after them."], "reacting_bonds": {"mechanism_searched": "A search for the cleavage of just this bond found no path from the whole etchant and surface. So this one asked only for one O–O bond's parting beside it, and the equation tells what followed.", "how_the_search_began": "end on", "bonds_to_break": ["O81–O82"], "pairs_that_the_search_drew_together": ["Si49–O81"]}, "outcome": "One saddle was found on the path.", "values": [{"quantity": "barrier", "definition": "The energy of the saddle less that of the adsorbed complex. The path itself starts 0.05 eV above the latter, and no barrier between those two was calculated.", "eV": {"r²SCAN+rVV10": 0.83, "CCSD(T) on a cluster": null, "HSE06-D3(BJ)": 1.22, "rev-vdW-DF2": 0.64, "RPBE": 0.69, "ωB97M-V": 1.47}, "agreement": "The slab's 4 methods with dispersion span 0.83 eV, or 100% of r²SCAN+rVV10's value.", "zero_point_term_to_add_eV": {"r²SCAN+rVV10": -0.05}}, {"quantity": "saddle's energy from the gas", "definition": "The energy of the saddle less that of the reactants apart. It's negative where the saddle lies below the gas's level.", "eV": {"r²SCAN+rVV10": 0.53, "CCSD(T) on a cluster": null, "HSE06-D3(BJ)": 0.95, "rev-vdW-DF2": 0.37, "RPBE": 0.84, "ωB97M-V": 1.17}, "agreement": "The slab's 4 methods with dispersion agree on the sign, and span 0.80 eV, or 151% of r²SCAN+rVV10's value. RPBE, without dispersion, has the same sign as r²SCAN+rVV10.", "zero_point_term_to_add_eV": {"r²SCAN+rVV10": -0.02}}, {"quantity": "reverse barrier", "definition": "The energy of the saddle less that of the path's end.", "eV": {"r²SCAN+rVV10": 5.93, "CCSD(T) on a cluster": null, "HSE06-D3(BJ)": 6.19, "rev-vdW-DF2": 5.48, "RPBE": 5.36, "ωB97M-V": 6.67}, "agreement": "The slab's 4 methods with dispersion span 1.19 eV, or 20% of r²SCAN+rVV10's value.", "zero_point_term_to_add_eV": {"r²SCAN+rVV10": -0.07}}, {"quantity": "largest rise", "definition": "Each method's own largest rise from one state to a later one, between the reactants and the products, among the states that it calculated. In r²SCAN+rVV10 it's from the adsorbed complex to the saddle.", "eV": {"r²SCAN+rVV10": 0.83, "CCSD(T) on a cluster": null, "HSE06-D3(BJ)": 1.22, "rev-vdW-DF2": 0.64, "RPBE": 0.84, "ωB97M-V": 1.47}, "agreement": "The slab's 4 methods with dispersion span 0.83 eV, or 100% of r²SCAN+rVV10's value.", "zero_point_term_to_add_eV": {"r²SCAN+rVV10": -0.05}}, {"quantity": "adsorption energy", "definition": "The energy of the adsorbed complex less that of the reactants apart. It's negative where the gas binds, before it reacts. Only places near the reacting sites were searched.", "eV": {"r²SCAN+rVV10": -0.3, "CCSD(T) on a cluster": -0.29, "HSE06-D3(BJ)": -0.27, "rev-vdW-DF2": -0.27, "RPBE": 0.15, "ωB97M-V": -0.3}, "agreement": "The slab's 4 methods with dispersion agree on the sign, and span 0.03 eV, or 10% of r²SCAN+rVV10's value. RPBE, without dispersion, has the opposite sign to r²SCAN+rVV10.", "zero_point_term_to_add_eV": {"r²SCAN+rVV10": 0.04}}, {"quantity": "reaction energy", "definition": "The energy of the path's end less that of the reactants apart. It's negative where the step releases energy. The product is the minimum in which this path ends, and may not be the lowest.", "eV": {"r²SCAN+rVV10": -5.41, "CCSD(T) on a cluster": -5.52, "HSE06-D3(BJ)": -5.24, "rev-vdW-DF2": -5.1, "RPBE": -4.52, "ωB97M-V": -5.5}, "agreement": "The slab's 4 methods with dispersion agree on the sign, and span 0.40 eV, or 7% of r²SCAN+rVV10's value. RPBE, without dispersion, has the same sign as r²SCAN+rVV10.", "zero_point_term_to_add_eV": {"r²SCAN+rVV10": 0.05}}], "rate_constants": {"about": "log₁₀ of rates in s⁻¹ over one saddle at one site, by harmonic transition-state theory. Each takes its method's energies, and r²SCAN+rVV10's quantum vibrations of the atoms that the zero-point terms cover, with those under 50 cm⁻¹ raised to that. The spread is that of the methods with dispersion. It isn't the whole error, since tunnelling, other paths, anharmonic motion and the other atoms' entropy are left out. None is given where a barrier is too low for the theory, or from a molecule that the method binds by under 3kT. They haven't been checked against measurements, and aren't rates of growth or etching.", "tables": [{"of": "From the gas over the saddle. It's for a free site and an ideal gas at 1 Torr, and holds while adsorbed molecules mostly desorb again. None is given where they would mostly fill the site.", "rates": [{"celsius": 25, "log10_per_second": {"r²SCAN+rVV10": -6.8, "HSE06-D3(BJ)": -14.0, "rev-vdW-DF2": -4.2, "RPBE": -12.0, "ωB97M-V": -17.6}, "spread_in_decades": 13.4}, {"celsius": 250, "log10_per_second": {"r²SCAN+rVV10": -2.8, "HSE06-D3(BJ)": -6.9, "rev-vdW-DF2": -1.3, "RPBE": -5.8, "ωB97M-V": -8.9}, "spread_in_decades": 7.6}, {"celsius": 600, "log10_per_second": {"r²SCAN+rVV10": -0.4, "HSE06-D3(BJ)": -2.9, "rev-vdW-DF2": 0.4, "RPBE": -2.2, "ωB97M-V": -4.1}, "spread_in_decades": 4.5}]}, {"of": "From the adsorbed complex over the saddle. The molecule can desorb instead, so this doesn't rank gases by how readily they react.", "rates": [{"celsius": 25, "log10_per_second": {"r²SCAN+rVV10": -1.1, "HSE06-D3(BJ)": -7.6, "rev-vdW-DF2": 2.1, "RPBE": null, "ωB97M-V": -11.8}, "spread_in_decades": 13.9}, {"celsius": 250, "log10_per_second": {"r²SCAN+rVV10": 4.7, "HSE06-D3(BJ)": 1.0, "rev-vdW-DF2": 6.5, "RPBE": null, "ωB97M-V": -1.4}, "spread_in_decades": 7.9}, {"celsius": 600, "log10_per_second": {"r²SCAN+rVV10": 7.8, "HSE06-D3(BJ)": 5.6, "rev-vdW-DF2": 8.9, "RPBE": null, "ωB97M-V": 4.1}, "spread_in_decades": 4.8}]}, {"of": "Backwards from the path's end over the saddle.", "rates": [{"celsius": 25, "log10_per_second": {"r²SCAN+rVV10": -87.0, "HSE06-D3(BJ)": -91.4, "rev-vdW-DF2": -79.3, "RPBE": -77.3, "ωB97M-V": -99.4}, "spread_in_decades": 20.1}, {"celsius": 250, "log10_per_second": {"r²SCAN+rVV10": -44.2, "HSE06-D3(BJ)": -46.7, "rev-vdW-DF2": -39.8, "RPBE": -38.7, "ωB97M-V": -51.3}, "spread_in_decades": 11.5}, {"celsius": 600, "log10_per_second": {"r²SCAN+rVV10": -21.5, "HSE06-D3(BJ)": -23.0, "rev-vdW-DF2": -18.8, "RPBE": -18.1, "ωB97M-V": -25.7}, "spread_in_decades": 6.9}]}]}, "notes": ["CCSD(T) on a cluster gave no energy for the saddle. A closed shell or a doublet on the cluster can't stand for the slab's spin."], "states": {"about": "All of these are r²SCAN+rVV10's, unless a key names another method. An atom's number is its place in the cell, and a bonded neighbour is any atom within about 1.3 times the sum of the covalent radii, which at a saddle can be a mere contact. Energies count from the surface before the step, with any arriving gas far away. An imaginary wavenumber is from DFT's curvature along a direction that the optimiser's model gave, so its size is a lower limit. Stiff vibrations are the harmonic ones above 1300 cm⁻¹, of the atoms around the reacting bonds alone. Bader's charges are left out where their basins were doubtful, and on a slab with covalent bonds between like atoms, where their signs can mislead. Löwdin's are on another scale, and are too positive by the electrons that their orbitals miss, as their mean shows. A slab's gap and edges are those of the whole thin slab at its k-points, surface states and underside included, so they aren't the material's own. Those points omit Γ, so they can overstate even the slab's gap, and serve only to compare states. Where a molecule has no bound empty level, its LUMO is a state of its box. The dipole is the whole cell's, and is positive where its positive end is on top.", "in_order": [{"state": "the surface before the step", "is": "a minimum", "stiff_vibrations_per_cm": [2154, 2161], "bonded_neighbours_Å": {"Si49": "H73 1.49, Si41 2.36, Si48 2.36, Si52 2.41"}, "loewdin_charges_e": {"Si49": 0.15, "mean of all atoms": 0.04}, "gap_eV": {"r²SCAN+rVV10": 1.69, "HSE06-D3(BJ)": 2.12}, "band_edges_from_the_vacuum_eV": {"r²SCAN+rVV10": {"highest_filled": -5.24, "lowest_empty": -3.56}, "HSE06-D3(BJ)": {"highest_filled": -5.49, "lowest_empty": -3.37}}, "dipole_e_Å": 0.04}, {"state": "the arriving gas", "is": "a molecule of H₂O₂", "lengths_Å": {"O81–O82": 1.45}, "stiff_vibrations_per_cm": [1335, 1441, 3755, 3759], "bonded_neighbours_Å": {"O81": "H83 0.97, O82 1.45", "O82": "H84 0.97, O81 1.45"}, "loewdin_charges_e": {"O81": -0.36, "O82": -0.36, "mean of all atoms": 0.04}, "homo_lumo_gap_eV": {"r²SCAN+rVV10": 5.96, "HSE06-D3(BJ)": 7.36}}, {"state": "the adsorbed complex", "is": "a minimum off the path, the lowest that was found with the gas whole, which may lie at another site", "energy_eV": -0.3, "lengths_Å": {"O81–O82": 1.45, "H84–H80": 1.8, "H83–H77": 1.94}, "stiff_vibrations_per_cm": [1358, 1425, 2155, 2185, 3635, 3658], "bonded_neighbours_Å": {"H77": "Si53 1.50", "H80": "Si56 1.50", "O81": "H83 0.97, O82 1.45", "O82": "H84 0.97, O81 1.45", "H83": "O81 0.97", "H84": "O82 0.97"}, "loewdin_charges_e": {"H77": -0.07, "H80": -0.09, "O81": -0.35, "O82": -0.34, "H83": 0.42, "H84": 0.42, "mean of all atoms": 0.04}, "gap_eV": {"r²SCAN+rVV10": 1.68, "HSE06-D3(BJ)": 2.11}, "dipole_e_Å": -0.03}, {"state": "the path's start", "is": "a minimum", "energy_eV": -0.25, "lengths_Å": {"O81–O82": 1.45, "Si49–O81": 3.39}}, {"state": "the saddle", "is": "a saddle", "energy_eV": 0.53, "lengths_Å": {"O81–O82": 1.75, "Si49–O81": 2.3}, "imaginary_wavenumber_per_cm": 417, "stiff_vibrations_per_cm": [2145, 2150, 3739, 3747], "bonded_neighbours_Å": {"Si49": "H73 1.49, Si41 2.36, Si48 2.37, Si52 2.59", "O81": "H83 0.97, Si52 2.23", "O82": "H84 0.97"}, "loewdin_charges_e": {"Si49": 0.26, "O81": -0.44, "O82": -0.49, "mean of all atoms": 0.04}, "gap_eV": {"r²SCAN+rVV10": 1.22, "HSE06-D3(BJ)": 1.7}, "dipole_e_Å": -0.08, "other_bonds_since_the_reactants": "Si52–O81 formed"}, {"state": "the path's end", "is": "a minimum", "energy_eV": -5.41, "lengths_Å": {"O81–O82": 2.85, "Si49–O81": 1.67}, "stiff_vibrations_per_cm": [1631, 2162, 2174, 3715, 3876], "bonded_neighbours_Å": {"Si49": "H73 1.49, O81 1.67, Si48 2.35, Si41 2.35", "O81": "Si49 1.67, Si52 1.67", "O82": "H84 0.96, H83 0.97"}, "loewdin_charges_e": {"Si49": 0.71, "O81": -0.79, "O82": -0.73, "mean of all atoms": 0.04}, "gap_eV": {"r²SCAN+rVV10": 1.68, "HSE06-D3(BJ)": 2.12}, "dipole_e_Å": 0.1, "other_bonds_since_the_reactants": "Si52–O81 and O82–H83 formed, and Si49–Si52 and O81–H83 parted"}]}, "structures": {"about": "Positions in Å of the reacting groups and the atoms that hold them, with the vacuum along +z. The minima and saddles are r²SCAN+rVV10's. The slab is periodic in its plane, so two bonded atoms may be printed a cell apart.", "the path's start": "Si41 4.15 6.72 13.74; Si48 1.43 3.99 13.72; Si49 3.22 4.92 14.94; Si52 4.93 3.21 14.95; H73 2.81 5.29 16.33; O81 5.49 5.37 17.42; O82 6.03 6.31 18.38; H83 4.57 5.32 17.71; H84 6.10 7.11 17.83", "the saddle": "Si41 4.15 6.72 13.75; Si48 1.45 3.98 13.70; Si49 3.16 4.99 15.01; Si52 5.00 3.17 15.03; H73 2.44 5.46 16.23; O81 4.88 4.84 16.52; O82 5.76 5.55 17.85; H83 4.36 4.37 17.19; H84 5.59 6.46 17.58", "the path's end": "Si41 4.15 6.75 13.74; Si48 1.40 4.01 13.72; Si49 2.97 5.17 15.03; Si52 5.17 2.97 15.03; H73 2.34 5.79 16.22; O81 4.05 4.05 15.63; O82 5.51 5.43 17.66; H83 4.85 4.87 17.23; H84 5.10 5.74 18.47"}, "notes_on_the_results": {"doubts": ["By the path's end, Si49–Si52 and O81–H83 parted too. The search didn't ask for that, and the energies include it."]}, "run_times": ["search for the step's paths with the learned potential PET-MAD and D3(BJ), 2 runs (84 atoms): 1,203 to 5,778 s each on 16 vCPUs (AMD EPYC).", "starts for a second search with the learned potential PET-MAD and D3(BJ), 2 runs (84 atoms): 220 to 279 s each on 8 vCPUs (AMD EPYC).", "searches for saddles and their ends with a learned potential, and not DFT, 2 runs (84 atoms): 148 to 304 s each on one shared H100.", "search for the lowest product with the learned potential PET-MAD and D3(BJ) (84 atoms): 168 s on 16 vCPUs (AMD EPYC).", "r²SCAN+rVV10 relaxation, with the learned potential PET-MAD choosing the steps, 9 runs (80 to 84 atoms): 29 to 119 s each on 16 vCPUs (AMD EPYC, Intel Xeon).", "r²SCAN+rVV10 single point, with a search for lower electronic states, 12 runs (80 to 84 atoms): 53 to 147 s each on 16 vCPUs (AMD EPYC, Intel Xeon).", "r²SCAN+rVV10 relaxation of a molecule in the DFT code, with the learned potential PET-MAD choosing the steps, 2 runs (3 to 4 atoms): 29 to 34 s each on 8 vCPUs (AMD EPYC, Intel Xeon).", "r²SCAN+rVV10 single point of a molecule in the DFT code, with a search for lower electronic states, 2 runs (3 to 4 atoms): 22 to 27 s each on 8 vCPUs (AMD EPYC).", "first guesses at the step's saddles with the learned potential PET-MAD and D3(BJ) (84 atoms): 193 s on 16 vCPUs (Intel Xeon).", "relaxations with a learned potential, and not DFT (81 atoms): 34 s on one shared H100.", "checks of the proposed structures with the learned potential PET-MAD and D3(BJ) (84 atoms): 14 s on 8 vCPUs (AMD EPYC).", "rev-vdW-DF2 single point of a molecule in the DFT code, with a search for lower electronic states, 2 runs (3 to 4 atoms): 14 to 18 s each on 8 vCPUs (AMD EPYC).", "RPBE single point of a molecule in the DFT code, with a search for lower electronic states, 2 runs (3 to 4 atoms): 11 to 12 s each on 8 vCPUs (AMD EPYC).", "HSE06-D3(BJ) single point of a molecule in the DFT code, with a search for lower electronic states, 2 runs (3 to 4 atoms): 19 to 21 s each on 8 vCPUs (AMD EPYC).", "ωB97M-V single point of a molecule in the DFT code, with a search for lower electronic states, 2 runs (3 to 4 atoms): 57 to 61 s each on 8 vCPUs (AMD EPYC).", "rev-vdW-DF2 single point, with a search for lower electronic states, 2 runs (80 to 81 atoms): 31 to 48 s each on 16 vCPUs (AMD EPYC).", "RPBE single point, with a search for lower electronic states, 2 runs (80 to 81 atoms): 22 to 40 s each on 16 vCPUs (AMD EPYC, Intel Xeon).", "HSE06-D3(BJ) single point, with a search for lower electronic states (80 atoms): 14 s on one H200.", "ωB97M-V single point, with a search for lower electronic states, 2 runs (80 to 81 atoms): 37 to 39 s each on one H200.", "HSE06-D3(BJ) single point, with a search for lower electronic states (81 atoms): 16 s on one H100.", "r²SCAN+rVV10 force constants by finite differences in the DFT code, 5 runs (80 to 84 atoms): 291 to 721 s each on 16 vCPUs (AMD EPYC).", "r²SCAN+rVV10 force constants by finite differences in the DFT code, 2 runs (3 to 4 atoms): 70 to 80 s each on 8 vCPUs (AMD EPYC).", "r²SCAN+rVV10 search for saddles and their ends in the DFT code, with the learned potential PET-MAD choosing the steps (84 atoms): 1,230 s on 16 vCPUs (AMD EPYC).", "rev-vdW-DF2 single points on 3 structures in the DFT code, with a search for lower electronic states (84 atoms): 193 s on 16 vCPUs (AMD EPYC).", "RPBE single points on 3 structures in the DFT code, with a search for lower electronic states (84 atoms): 170 s on 16 vCPUs (AMD EPYC).", "HSE06-D3(BJ) single points on 3 structures in the DFT code, with a search for lower electronic states (84 atoms): 85 s on one H200.", "ωB97M-V single points on 3 structures in the DFT code, with a search for lower electronic states (84 atoms): 151 s on one H200.", "single points of a molecule or a capped cluster in HSE06-D3(BJ), ωB97M-V, r²SCAN+rVV10, in a triple-zeta basis, in the DFT code, 4 runs (4 to 27 atoms): 7 to 63 s each on 8 vCPUs (AMD EPYC).", "CCSD(T) of a molecule or a capped cluster in a triple-zeta basis, with MP2 in a quadruple-zeta one, in the DFT code, 3 runs (23 to 27 atoms): 93 to 501 s each on 32 vCPUs (AMD EPYC).", "CCSD(T) of a molecule or a capped cluster in a triple-zeta basis, with MP2 in a quadruple-zeta one, in the DFT code (4 atoms): 7 s on 8 vCPUs (AMD EPYC).", "search for open lines to the bond with the learned potential PET-MAD and D3(BJ) (84 atoms): 617 s on 16 vCPUs (Intel Xeon).", "r²SCAN+rVV10 search for a direct attack in the DFT code, with the learned potential PET-MAD choosing the steps (84 atoms): 513 s on 16 vCPUs (Intel Xeon)."]}